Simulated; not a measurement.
{"formula": "AgPtIrO6", "space_group": "P-31c", "property": "phonon spectrum", "method": {"name": "harmonic phonons by finite displacements in r²SCAN", "program": "The DFT code for the forces and phonopy 4.13 for the interpolation, with our own scripts for the force constants and sums", "known_error": "In our tests on crystals that r²SCAN makes magnetic metals, the highest optical frequency at Γ, without any longitudinal shift, was typically 4% from the measured one and at worst 19% (12 crystals), but it gave a stable ferromagnet (hcp Co) a large imaginary mode in two programs."}, "notes": ["The force constants are from frozen waves at 6 distinct wavevectors, on a superlattice that is at least 10 Å across. The softest waves were calculated again with more k-points.", "Its magnetic state has less symmetry than its space group, as has any distortion that comes with it, which can split modes, and where it makes two kinds of one named point, the softer is listed.", "The electrons are smeared by 0.15 eV, which weakens any anomaly that comes from the Fermi surface.", "The sums over the modes are given whether or not the crystal survives to each temperature, and leave out anharmonicity, thermal expansion, the electrons' part and the spins' part.", "The k-points can move a metal's low modes far: in our tests a denser mesh raised one by half in one metal, and made a large imaginary one real in another.", "The spectrum is that of this magnetic state, and weak moments that the real metal lacks could hide an instability.", "An instability that the Fermi surface causes between the calculated wavevectors could be missed, as could a weak one to a uniform strain.", "The Debye temperature is that of a Debye spectrum with the same mean frequency, and can lie far from the usual one, which rests on the sound waves.", "The dispersion's lines are in the reciprocal axes of the conventional cell, and run from Γ up to the wave that doubles the primitive cell. A point with * is interpolated, which is least sure for the lowest branches, and can make a real mode imaginary. The moments make some equivalent directions unlike. Each line is only one of those, and its indices don't say which.", "The values leave out spin–orbit coupling.", "The remaining notes are on the crystal's structure and ground state.", "Without a U, r²SCAN can turn an insulating oxide or halide with moments into a metal.", "The magnetic orders were compared without spin–orbit coupling, which is strong on Ir, and can change which is lowest.", "r²SCAN can give a metal moments that are too large, or that the real one lacks, and can choose the wrong order."], "caution": "Some of these results are doubtful; see the notes after them.", "values": {"has_imaginary_modes": false, "highest_frequency_cm-1": 642, "optical_frequencies_at_gamma_cm-1": [38, 41, 78, 107, 109, 117, 127, 137, 145, 155, 159, 215, 221, 234, 234, 250, 262, 268, 274, 275, 279, 296, 302, 317, 327, 345, 367, 489, 498, 527, 531, 536, 537, 539, 543, 545, 546, 552, 554, 557, 567, 568, 570, 582, 586, 587, 589, 607, 609, 631, 642], "frequencies_at_zone_boundary_cm-1": {"A": [24, 24, 27, 27, 53, 53, 112, 112, 128, 128, 137, 137, 157, 157, 225, 225, 227, 227, 255, 255, 269, 269, 275, 275, 309, 309, 316, 316, 357, 357, 505, 505, 509, 509, 537, 537, 540, 540, 550, 550, 558, 558, 561, 561, 565, 565, 587, 587, 597, 597, 600, 600, 636, 636], "M": [56, 69, 71, 83, 97, 100, 109, 110, 113, 117, 126, 132, 162, 169, 176, 182, 205, 228, 241, 255, 260, 265, 280, 288, 300, 309, 316, 327, 349, 363, 495, 518, 518, 522, 524, 525, 533, 539, 542, 545, 552, 562, 569, 573, 574, 579, 592, 600, 601, 605, 618, 622, 624, 634], "L": [65, 65, 78, 78, 98, 98, 110, 110, 119, 119, 123, 123, 166, 166, 177, 177, 218, 218, 245, 245, 263, 263, 283, 283, 309, 309, 320, 320, 357, 357, 511, 511, 520, 520, 523, 523, 529, 529, 542, 542, 558, 558, 574, 574, 579, 579, 591, 591, 609, 609, 616, 616, 629, 629]}, "dispersion_cm-1": {"(ζ, 0, 0)": {"ζ = 0": [0, 0, 0, 38, 41, 78, 107, 109, 117, 127, 137, 145, 155, 159, 215, 221, 234, 234, 250, 262, 268, 274, 275, 279, 296, 302, 317, 327, 345, 367, 489, 498, 527, 531, 536, 537, 539, 543, 545, 546, 552, 554, 557, 567, 568, 570, 582, 586, 587, 589, 607, 609, 631, 642], "ζ = 1/4*": [26, 44, 57, 64, 84, 93, 104, 116, 119, 127, 135, 135, 140, 144, 210, 212, 220, 222, 245, 255, 260, 271, 281, 284, 303, 307, 313, 324, 354, 358, 500, 505, 512, 517, 530, 532, 534, 536, 540, 550, 556, 562, 564, 573, 579, 581, 583, 587, 598, 598, 603, 614, 635, 636], "ζ = 1/2": [62, 69, 71, 83, 98, 99, 108, 110, 110, 117, 122, 137, 159, 169, 180, 186, 202, 220, 241, 255, 256, 260, 282, 290, 293, 313, 321, 323, 347, 362, 495, 507, 518, 526, 526, 528, 529, 537, 540, 542, 554, 559, 571, 573, 575, 584, 587, 597, 602, 613, 613, 623, 627, 634]}, "(ζ, ζ, 0)": {"ζ = 0": [0, 0, 0, 38, 41, 78, 107, 109, 117, 127, 137, 145, 155, 159, 215, 221, 234, 234, 250, 262, 268, 274, 275, 279, 296, 302, 317, 327, 345, 367, 489, 498, 527, 531, 536, 537, 539, 543, 545, 546, 552, 554, 557, 567, 568, 570, 582, 586, 587, 589, 607, 609, 631, 642], "ζ = 1/3*": [86, 87, 91, 95, 100, 100, 104, 108, 109, 111, 121, 126, 161, 163, 166, 173, 208, 213, 245, 262, 262, 265, 279, 281, 303, 306, 316, 324, 349, 365, 493, 500, 508, 509, 528, 530, 539, 545, 547, 549, 561, 561, 573, 578, 579, 581, 586, 590, 594, 612, 622, 624, 629, 630], "ζ = 1/2": [62, 69, 71, 83, 98, 99, 108, 110, 110, 117, 122, 137, 159, 169, 180, 186, 202, 220, 241, 255, 256, 260, 282, 290, 293, 313, 321, 323, 347, 362, 495, 507, 518, 526, 526, 528, 529, 537, 540, 542, 554, 559, 571, 573, 575, 584, 587, 597, 602, 613, 613, 623, 627, 634]}, "(0, 0, ζ)": {"ζ = 0": [0, 0, 0, 38, 41, 78, 107, 109, 117, 127, 137, 145, 155, 159, 215, 221, 234, 234, 250, 262, 268, 274, 275, 279, 296, 302, 317, 327, 345, 367, 489, 498, 527, 531, 536, 537, 539, 543, 545, 546, 552, 554, 557, 567, 568, 570, 582, 586, 587, 589, 607, 609, 631, 642], "ζ = 1/4*": [12, 14, 28, 34, 37, 71, 109, 111, 121, 130, 135, 143, 156, 158, 218, 223, 232, 232, 251, 260, 269, 272, 275, 277, 301, 307, 315, 324, 349, 364, 493, 500, 520, 521, 536, 537, 540, 541, 546, 553, 554, 555, 559, 565, 565, 569, 586, 587, 589, 592, 605, 606, 633, 640], "ζ = 1/2": [24, 24, 27, 27, 53, 53, 112, 112, 128, 128, 137, 137, 157, 157, 225, 225, 227, 227, 255, 255, 269, 269, 275, 275, 309, 309, 316, 316, 357, 357, 505, 505, 509, 509, 537, 537, 540, 540, 550, 550, 558, 558, 561, 561, 565, 565, 587, 587, 597, 597, 600, 600, 636, 636]}}, "density_of_states": {"bin_width_cm-1": 40, "percent_of_modes": [1, 6, 10, 9, 2, 6, 8, 8, 5, 1, 0, 0, 6, 15, 13, 9, 0]}, "mean_frequency_cm-1": 359, "mean_frequency_by_element_cm-1": {"Ag": 120, "Pt": 188, "Ir": 192, "O": 455}, "debye_temperature_of_the_mean_frequency_K": 688, "widest_gap_cm-1": 117, "branch_groups": [{"branches": 28, "range_cm-1": [0, 327], "kinetic_energy_percent": {"O": 40, "Ag": 21, "Ir": 19, "Pt": 19}}, {"branches": 2, "range_cm-1": [341, 368], "kinetic_energy_percent": {"O": 97}}, {"branches": 24, "range_cm-1": [485, 642], "kinetic_energy_percent": {"O": 95}}], "zero_point_energy_meV_per_atom": 66.7, "vibrational_free_energy_meV_per_atom": {"50 K": 66, "100 K": 64, "200 K": 54, "298 K": 37, "600 K": -52, "1000 K": -225}, "vibrational_entropy_J_per_K_mol_atoms": {"50 K": 1.9, "100 K": 5.8, "200 K": 13.6, "298 K": 20.3, "600 K": 35.3, "1000 K": 47.4}, "isochoric_heat_capacity_J_per_K_mol_atoms": {"50 K": 3.6, "100 K": 8.0, "200 K": 14.8, "298 K": 18.9, "600 K": 23.1, "1000 K": 24.2}, "isochoric_specific_heat_at_298_K_J_per_g_K": 0.288, "mean_on_site_force_constant_N_per_m": {"Ag": 104, "Pt": 629, "Ir": 647, "O": 218}, "rms_displacement_along_one_axis_at_298_K_Å": {"Ag": 0.087, "Pt": 0.074, "Ir": 0.074, "O": 0.093}, "rms_displacement_along_one_axis_at_0_K_Å": {"Ag": 0.038, "Pt": 0.028, "Ir": 0.028, "O": 0.055}, "rms_displacement_by_axis_at_298_K_Å": {"Ag": {"c": 0.097, "perpendicular to c": 0.082}, "Pt": {"c": 0.088, "perpendicular to c": 0.065}, "Ir": {"c": 0.089, "perpendicular to c": 0.065}, "O": {"c": 0.104, "perpendicular to c": 0.087}}}, "structure": {"cell": {"a": 5.219, "c": 9.214}, "sites": [["Ag", "2b", 0, 0, 0], ["Pt", "2c", "1/3", "2/3", 0.25], ["Ir", "2d", "2/3", "1/3", 0.25], ["O", "12i", 0.0076, 0.3733, 0.6358]], "relaxed_in": "r²SCAN", "starting_structure": "a calculated one from the Alexandria database"}, "ground_state": {"method": "r²SCAN", "program": "dft", "energy_above_hull_meV_per_atom": 62, "magnetic_order": "antiferromagnetic", "kind_of_order_is_decided_in_this_method": false}, "notes_on_the_results": {"notes": ["The zone's boundary is listed only where a wave doubles the cell. The softest mode there has 36% of its kinetic energy on Pt, 35% on Ir, 17% on O and 12% on Ag, and moves the atoms mostly perpendicular to c.", "It's calculated as a metal, without LO–TO splitting, so if the real crystal has a gap, the top of each band of modes may be too low.", "The forces are those of its calculated antiferromagnetic order at 0 K.", "The remaining notes are on the crystal's structure and ground state.", "The magnetic order is undecided, since the lowest states are too close to rank with confidence.", "In its magnetic order, a distortion strains the crystal by up to 1.4% and shifts atoms by up to 0.03 Å, which is averaged out in the structure that is given."]}, "run_times": {"this_property": ["r²SCAN single point, 149 runs (spin-polarised): from 56 s (36 atoms, 96 k-points) to 14 min (72 atoms, 96 k-points) on 16 vCPUs (Intel Xeon), summing to 12 h.", "phonopy, phonon spectrum and thermal properties from given force constants (18 atoms): 3 s on 4 vCPUs (AMD EPYC).", "phonopy, phonon density of states from given force constants (18 atoms): 2 s on 4 vCPUs (AMD EPYC).", "phonopy, phonon dispersion from given force constants (18 atoms): 2 s on 4 vCPUs (AMD EPYC).", "Together these used 188 vCPU-hours."]}}